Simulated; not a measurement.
{"formula": "C7H5N3O", "space_group": "P2_1/c", "property": "orbital make-up of the electronic states", "method": {"name": "r²SCAN+rVV10, with Löwdin's projections of the states", "program": "our DFT code", "known_error": "In our tests on 61 crystals, our DFT code and VASP agreed within 0.05 eV on a centre and 1 point on a share nine times in ten, but another choice of orbitals often changes a share by 10 to 60% of itself, and typically moves a centre by 0.1 eV, or by 0.3 for an early metal's d and 0.7 for a metal's p."}, "notes": ["Our DFT code projects the states on free atoms' orbitals, made orthogonal by Löwdin's method, and our own script averages over energy, so counts and shares are approximate.", "A shell's centre is the mean energy of the middle 80% of its filled states, over all its element's atoms, and its marks are the means around their 10% and 90% points. Its count includes its share of the bonds, so a formally empty shell has one too.", "What a shell has below the lowest energy that is counted, as in the 2s bands of N, O and F, is left out, so its count can be short.", "Energies are from the valence-band top, and states are counted down to −12 eV. A shell may have gaps between its marks, so its centre is a mean and needn't be a level. Weight in a distant band can pull a mark far out, and the centre too.", "The shares of the highest filled and the lowest empty state are means over any states that are degenerate with them. Those within 0.3 eV can differ, since a flatter band nearby can outweigh that state.", "The rest of the states lies in shells that aren't named, such as most elements' outer s, or in no orbital, as between the atoms.", "The remaining notes are on the crystal's structure and ground state.", "The gap in r²SCAN+rVV10 is typically 20 to 30% too narrow, by our tests."], "structure": {"cell": {"a": 3.611, "b": 13.691, "c": 12.813, "beta": 90.46}, "sites": [["C", "4e", 0.0491, 0.1466, 0.3857], ["C", "4e", 0.0505, 0.6656, 0.5503], ["C", "4e", 0.1033, 0.2362, 0.0138], ["C", "4e", 0.1075, 0.7122, 0.1836], ["C", "4e", 0.1596, 0.6911, 0.6515], ["C", "4e", 0.3265, 0.6179, 0.7206], ["C", "4e", 0.3931, 0.5219, 0.6815], ["H", "4e", 0.0941, 0.0711, 0.3637], ["H", "4e", 0.0864, 0.5923, 0.5204], ["H", "4e", 0.1948, 0.2185, 0.0922], ["H", "4e", 0.1919, 0.6882, 0.2606], ["H", "4e", 0.3136, 0.1078, 0.5608], ["O", "4e", 0.4211, 0.0699, 0.6295], ["N", "4e", 0.153, 0.1715, 0.4827], ["N", "4e", 0.4569, 0.0551, 0.149], ["N", "4e", 0.4276, 0.6418, 0.8149]], "relaxed_in": "r²SCAN+rVV10", "starting_structure": "a measured one from the Crystallography Open Database"}, "values": {"filled_shells": {"C 2p": {"electrons_per_atom": 2.7, "centre_eV": -4.75, "lower_mark_eV": -9.7, "upper_mark_eV": -0.9}, "H 1s": {"electrons_per_atom": 0.6, "centre_eV": -5.74, "lower_mark_eV": -9.6, "upper_mark_eV": -2.8}, "O 2p": {"electrons_per_atom": 4.4, "centre_eV": -4.05, "lower_mark_eV": -8.1, "upper_mark_eV": -0.2}, "N 2p": {"electrons_per_atom": 3.4, "centre_eV": -3.66, "lower_mark_eV": -7.8, "upper_mark_eV": -0.7}}, "shares_within_0.3_eV_of_the_valence_band_top_percent": {"C 2p": 34, "N 2p": 31, "O 2p": 29, "H 1s": 1, "the rest": 5}, "shares_within_0.3_eV_of_the_conduction_band_bottom_percent": {"N 2p": 50, "C 2p": 35, "O 2p": 11, "the rest": 3}, "shares_of_the_highest_filled_state_percent": {"C 2p": 40, "O 2p": 33, "N 2p": 26, "the rest": 1}, "shares_of_the_lowest_empty_state_percent": {"N 2p": 49, "C 2p": 36, "O 2p": 10, "the rest": 4}}, "ground_state": {"method": "r²SCAN+rVV10", "program": "our DFT code", "energy_above_hull_meV_per_atom": 379, "magnetic_order": "none"}, "notes_on_the_results": {"notes": ["The remaining notes are on the crystal's structure and ground state.", "Its volume ends 6% smaller than in the measured structure from which it began. The calculation leaves out thermal and zero-point expansion."]}, "run_times": {"this_property": ["Our DFT code, r²SCAN+rVV10 single point with density of states (64 atoms, 63 k-points, 300-point k-mesh for the density of states): 4.0 min on 16 vCPUs (Intel Xeon)."]}}